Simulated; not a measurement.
{"formula": "TlScF4", "space_group": "C2/c", "property": "vacancy", "of": {"defect": "F vacancy", "site": ["F", "8f", 0.1076, 0.3761, 0.9308], "charge": 0}, "method": {"name": "r²SCAN supercell, relaxed in a fixed cell", "program": "dft", "known_error": "In 25 pure metals the vacancy's energy was 0.3 eV from the measured one on average and up to 1.1 eV off, and five vacancies other than O's in compounds with a gap were 0.2 to 1.1 eV too low; no alloy or metallic compound was checked, and of magnetic compounds only two oxides, whose O vacancies were 0.3 and 0.9 eV too high."}, "notes": ["It is in a supercell of 72 atoms that repeats every 10.9 Å.", "In the compound the chemical potential of F is at most its element's, and wherever it is lower, the vacancy costs less by as much.", "Only the neutral defect was calculated, though in a crystal with a gap a charged one may cost less.", "An element's sites are numbered in the order in which the structure lists them.", "The values leave out spin–orbit coupling.", "The remaining notes are on the crystal's structure and ground state.", "The gap of a halide in r²SCAN is typically 25 to 35% too narrow, by our tests.", "With spin–orbit coupling a gap in r²SCAN is usually too narrow, so it needn't be nearer the real one than the gap without."], "values": {"formation_energy_with_its_atom_put_in_its_element_eV": 5.82, "the_same_with_no_atom_moved_eV": 6.06, "element_as": "F₂ molecules", "change_of_net_moment_muB": 1.0}, "structure": {"cell": {"a": 13.614, "b": 5.314, "c": 5.691, "beta": 107.24}, "sites": [["Tl", "4e", 0, 0.2343, 0.25], ["Sc", "4c", 0.25, 0.25, 0], ["F", "8f", 0.1076, 0.3761, 0.9308], ["F", "8f", 0.2093, 0.0472, 0.6802]], "relaxed_in": "r²SCAN", "starting_structure": "a calculated one from the Alexandria database"}, "ground_state": {"method": "r²SCAN", "program": "dft", "energy_above_hull_meV_per_atom": 0, "magnetic_order": "none"}, "notes_on_the_results": {"notes": ["Of the sites that DFT relaxed, the cheapest is F1.", "Relaxing moves the nearest atom, Sc, by 0.10 Å outwards. The distances that shorten by 0.4 Å or more, to under 3.6 Å, are 1 Tl–Tl from 4.01 to 3.50 Å, 1 F–Tl from 3.79 to 3.30 Å and 1 F–Tl from 4.03 to 3.51 Å. One further Tl atom moves by 0.7 Å.", "The crystal's gap in r²SCAN is 4.94 eV, and the vacancy leaves 1.0 electrons in it, about 3.4 eV above the valence band, and 1.0 empty states in it, about 4.4 eV above the valence band.", "A learned potential (PET-OMat) gave DFT its first guesses, and found no other low minimum by pushing the atoms around this vacancy. From the undistorted crystal, DFT reached the same energy. Also relaxed: F2 from the undistorted crystal, 0.89 eV higher (its largest move is F's 0.15 Å and its highest filled level lies about 3.3 eV above the valence band)."]}, "run_times": {"this_property": ["The learned potential PET-OMat, relaxations of a supercell with a vacancy (71 atoms, 2 defect positions): 1.7 min on 16 vCPUs (AMD EPYC).", "r²SCAN relaxation in a fixed cell, 11 runs (9 k-points): from 30 s (71 atoms, 7 steps) to 2.0 min (71 atoms, 14 steps) on 16 vCPUs, summing to 14 min.", "r²SCAN single point, 13 runs (71 atoms, spin-polarised): from 23 s to 71 s (both of those: 9 k-points) on 16 vCPUs, summing to 9.8 min.", "r²SCAN single point, 2 runs (12 atoms): 19 s (54 k-points) and 30 s (108 k-points) on 4 vCPUs (Intel Xeon).", "Together these used 6.8 vCPU-hours.", "Its runs, timed or not, include those on the perfect crystal, but not any shared ones behind its element's energy."]}}